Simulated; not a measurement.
{"formula": "CaLa2Pd4As4", "space_group": "Pmmm", "property": "Bader charges", "method": {"name": "r²SCAN, with Bader's analysis of the density", "program": "our DFT code", "known_error": "In our tests on over 100 crystals, our DFT code's and VASP's mean charges of an element differed by 0.01 e in the median, and by about 0.3 e at most, in perchlorates, where our DFT code's match a calculation with all the electrons."}, "notes": ["Sites are numbered by element in the order of the structure's list, and are given only where an element's atoms differ by 0.05 e or more.", "A Bader charge is not an oxidation state: in a salt it's usually smaller, and in an alloy it also counts how the atoms share the space.", "Our own script averages the atoms' charges, and gives any maximum of the density on a bond between two like atoms of a non-metal or metalloid to those atoms.", "Electrons between the atoms, as in an electride, count as an atom's unless the density has a maximum there."], "structure": {"cell": {"a": 4.153, "b": 4.323, "c": 12.736}, "sites": [["Ca", "1a", 0, 0, 0], ["La", "2r", 0, 0.5, 0.2956], ["Pd", "1c", 0, 0, 0.5], ["Pd", "1h", 0.5, 0.5, 0.5], ["Pd", "2s", 0.5, 0, 0.1869], ["As", "2s", 0.5, 0, 0.3818], ["As", "2t", 0.5, 0.5, 0.0983]], "relaxed_in": "r²SCAN", "starting_structure": "a calculated one, made by putting other elements into a structure from the Materials Project or the Crystallography Open Database and relaxing it with the learned potential PET-OMat"}, "values": {"mean_charges_e": {"Ca": 1.45, "La": 1.63, "Pd": -0.51, "As": -0.66}, "charges_of_unlike_sites_e": {"Pd1": -0.3, "Pd2": -0.32, "Pd3": -0.72, "As1": -0.56, "As2": -0.77}, "mean_basin_volumes_Å3": {"Ca": 14.1, "La": 21.5, "Pd": 20.7, "As": 22.2}}, "ground_state": {"method": "r²SCAN", "program": "our DFT code", "energy_above_hull_meV_per_atom": 18, "magnetic_order": "none"}, "run_times": {"this_property": ["Our DFT code, r²SCAN single point with Bader charges (11 atoms, 378 k-points): 56 s on 4 vCPUs (AMD EPYC)."]}}